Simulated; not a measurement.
{"material": "amorphous Sb₃₆Ge₃₁Se₃₃", "nominal_atomic_percent": {"Ge": 31.0, "Sb": 36.0, "Se": 33.0}, "how_its_cells_were_made": "A learned potential (a NEP) cooled 6 melts of about 100 atoms (starting temperature 1200 K) at 0.7 K/ps, under 0.3 GPa, and another, PET-MAD, annealed them. VASP, in r²SCAN+rVV10 without spin, then relaxed each glass's atoms and volume at 0 K. The melts were cooled under a load, which was chosen to bring six trial glasses near their measured densities. So fast a quench leaves more disorder than a real glass has, and the composition may really crystallise or unmix.", "cell": "Number 1 of 6. One cell's values scatter about the glass's.", "atoms_in_the_cell": {"Ge": 31, "Sb": 36, "Se": 33}, "structure": {"method": "A learned potential's quench, last relaxed in r²SCAN+rVV10 by our DFT code.", "cubic_cell_side_angstrom": 14.276, "positions_angstrom": {"Ge": [[7.57, 0.55, 12.39], [12.09, 6.2, 8.28], [6.24, 9.54, 11.73], [6.8, 0.93, 1.43], [1.82, 6.83, 8.91], [4.34, 9.36, 5.17], [9.03, 7.17, 13.82], [5.77, 6.99, 11.85], [11.63, 6.6, 2.33], [13.66, 13.3, 0.72], [3.56, 0.64, 2.65], [2.48, 0.57, 6.61], [12.44, 5.32, 4.25], [2.84, 12.43, 6.71], [1.41, 3.39, 12.08], [4.9, 11.9, 7.97], [2.09, 4.36, 8.33], [10.36, 14.04, 3.74], [0.65, 11.79, 10.31], [3.36, 8.33, 7.36], [10.95, 12.89, 12.14], [3.69, 3.88, 6.44], [9.22, 3.48, 4.43], [13.35, 6.62, 13.47], [8.5, 5.96, 9.37], [10.37, 8.77, 5.5], [2.73, 7.39, 13.86], [11.19, 6.45, 6.02], [12.13, 12.25, 4.08], [5.3, 6.86, 8.0], [6.79, 0.25, 10.09]], "Sb": [[1.77, 13.62, 12.03], [10.67, 0.48, 8.41], [7.0, 13.7, 5.2], [14.23, 1.79, 0.89], [8.62, 12.91, 9.17], [0.11, 5.54, 11.17], [13.01, 9.33, 13.86], [0.54, 5.4, 5.37], [3.43, 9.55, 1.08], [2.56, 8.19, 11.26], [4.83, 5.72, 14.03], [1.1, 8.19, 5.14], [10.61, 10.82, 7.19], [1.18, 0.89, 8.97], [13.9, 1.34, 12.29], [12.49, 3.94, 9.63], [8.99, 7.37, 2.46], [12.86, 12.52, 6.67], [14.18, 3.02, 7.52], [9.44, 2.71, 9.82], [2.58, 3.96, 3.94], [13.26, 8.73, 2.48], [0.84, 10.99, 7.7], [10.83, 10.05, 3.18], [11.49, 9.91, 9.8], [2.14, 3.84, 0.39], [8.84, 2.7, 0.93], [5.78, 7.91, 1.46], [9.23, 10.97, 11.29], [7.85, 7.77, 5.16], [1.37, 1.34, 4.2], [4.82, 13.07, 13.76], [3.15, 2.67, 10.13], [9.3, 1.06, 5.9], [10.14, 1.29, 12.37], [7.43, 11.47, 6.99]], "Se": [[7.31, 8.03, 8.6], [13.93, 7.75, 8.1], [4.17, 10.59, 12.96], [10.51, 9.08, 13.21], [2.55, 1.05, 0.45], [8.13, 4.86, 2.56], [1.15, 12.02, 13.96], [0.92, 6.29, 0.8], [0.36, 9.57, 11.29], [5.33, 2.21, 2.96], [12.6, 12.59, 10.27], [8.4, 12.74, 3.22], [11.71, 3.11, 4.41], [10.65, 7.21, 9.96], [6.51, 9.96, 4.22], [11.66, 5.3, 0.29], [9.18, 5.17, 6.25], [4.75, 13.32, 9.93], [10.81, 1.05, 1.75], [7.4, 12.72, 13.54], [4.57, 1.64, 6.77], [3.23, 7.75, 3.64], [7.33, 9.15, 13.99], [7.92, 5.81, 11.86], [14.17, 12.31, 2.88], [4.07, 9.94, 9.12], [6.92, 2.36, 9.07], [11.6, 12.09, 0.04], [5.75, 5.08, 6.44], [4.58, 12.74, 2.07], [4.7, 5.72, 10.07], [6.24, 2.17, 13.47], [2.99, 11.31, 4.6]]}}, "density": {"method": "The volume that VASP's r²SCAN+rVV10 gave after the learned potential's quench.", "known_error": "It was about 4% under the measured density in 32 chalcogenide glasses and films.", "g_per_cm3": 5.27}, "thermal_conductivity": {"method": "Calculated by the harmonic theory of Allen and Feldman, in r²SCAN+rVV10 without spin, by our plane-wave PAW DFT code. That relaxed the cell's atoms again at its volume, to 0.003 eV/Å, and found its force constants by perturbation theory, at 300 eV and Γ. They were interpolated to 4×4×4 wavevectors. The long-ranged forces of the Born charges are left out in this cell, where the filled and empty levels at that k-point, which may be a defect's, lie within 0.5 eV, and the levels there are smeared by 0.05 eV. A mode's diffusivity sums its couplings to the others by the heat flux, and we gave that sum's delta function a Gaussian's standard deviation of 0.39 meV, which is four spacings of the lower half of the modes. The modes have Bose–Einstein statistics, and the structure is frozen at every temperature. Anharmonicity, the long free paths of sound waves, any electrons' heat and a film's interfaces are left out.", "known_error": "It usually reads low, and it failed its check on changes. For about 35 chalcogenide glasses and films at room temperature, it gave a median of about 0.75 of the measured value, and 0.6 to 1.15 for eight in ten. Most bulk selenides read about 0.7, as did Ge₂Sb₂Te₅, the best-measured film, while one laboratory's films and two Te-rich glasses mostly read high. It followed the changes among bulk Ge–Ga–Se glasses, but among like tellurides it did worse than assuming none. Other temperatures are unchecked, and many such glasses soften or crystallise below 600 K.", "at_300_k_w_per_m_k": 0.171, "along_x_y_and_z_at_300_k_w_per_m_k": [0.166, 0.16, 0.188], "by_temperature_w_per_m_k": {"100 K": 0.157, "150 K": 0.165, "200 K": 0.169, "250 K": 0.17, "300 K": 0.171, "400 K": 0.172, "500 K": 0.172, "600 K": 0.173}}, "run_times": ["r²SCAN+rVV10 relaxation, perturbation theory and Allen–Feldman sums in our DFT code (100 atoms): 929 s on 16 vCPUs (AMD EPYC)."]}